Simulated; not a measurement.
{"formula": "La3FeC3", "space_group": "Cmcm", "property": "altermagnetism and spin splitting", "method": {"name": "r²SCAN", "program": "dft", "known_error": "Its classing of a given order agreed with a second analysis for all 137 antiferromagnets in our tests, so it is as sure as the calculated order and structure."}, "notes": ["The remaining notes are on the crystal's structure and ground state.", "r²SCAN puts the magnetic metals Cr, Fe and Co too low in energy beside many of their compounds, so one that has been made can seem unstable, most of all where that element is among its competing phases.", "r²SCAN can give a metal moments that are too large, or that the real one lacks, and can choose the wrong order."], "structure": {"cell": {"a": 8.769, "b": 10.728, "c": 5.537}, "sites": [["La", "4c", 0, 0.1113, 0.25], ["La", "8g", 0.205, 0.3783, 0.25], ["Fe", "4c", 0, 0.7041, 0.25], ["C", "4c", 0, 0.8741, 0.25], ["C", "8g", 0.1892, 0.637, 0.25]], "relaxed_in": "r²SCAN", "starting_structure": "a guess, made by putting other elements into a known structure and scaling its cell"}, "values": {"is_altermagnet": false, "largest_spin_moment_within_a_sphere_μB": 1.37}, "ground_state": {"method": "r²SCAN", "program": "dft", "energy_above_hull_meV_per_atom": 109, "magnetic_order": "antiferromagnetic"}, "notes_on_the_results": {"notes": ["In the calculated order, spins are parallel out to 5.18 Å, and opposed in half of the Fe–Fe pairs at 5.28 Å and in none at 5.54 Å. The real crystal's pattern can be another.", "It isn't an altermagnet, since a translation takes one spin's atoms to the other's, which makes the two spins' bands the same at every k-point. None of the orders that were searched is one."]}}